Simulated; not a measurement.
{"formula": "C10H15N5O2", "space_group": "P-1", "property": "Bader charges", "method": {"name": "r²SCAN+rVV10, with Bader's analysis of the density", "program": "our DFT code", "known_error": "In our tests on over 100 crystals, our DFT code's and VASP's mean charges of an element differed by 0.01 e in the median, and by about 0.3 e at most, in perchlorates, where our DFT code's match a calculation with all the electrons."}, "notes": ["Sites are numbered by element in the order of the structure's list, and are given only where an element's atoms differ by 0.05 e or more.", "A Bader charge is not an oxidation state: in a salt it's usually smaller, and in an alloy it also counts how the atoms share the space.", "Our own script averages the atoms' charges, and gives any maximum of the density on a bond between two like atoms of a non-metal or metalloid to those atoms.", "The remaining notes are on the crystal's structure and ground state.", "In a crystal of molecules, the gap in r²SCAN+rVV10 was typically 35 to 45% narrower than by G₀W₀ in our tests."], "structure": {"cell": {"a": 7.683, "b": 8.535, "c": 9.287, "alpha": 69.67, "beta": 72.64, "gamma": 85.24}, "sites": [["C", "2i", -0.0181, 0.221, 0.3182], ["C", "2i", 0.0874, 0.3214, 0.1472], ["C", "2i", 0.1662, 0.3678, 0.6159], ["C", "2i", 0.1674, 0.1889, 0.7234], ["C", "2i", 0.2347, 0.0467, 0.9702], ["C", "2i", 0.2834, 0.0766, 0.0999], ["C", "2i", 0.2804, 0.2586, 0.091], ["C", "2i", 0.3158, 0.7674, 0.2541], ["C", "2i", 0.3237, 0.9504, 0.2232], ["C", "2i", 0.4267, 0.1459, 0.31], ["H", "2i", 0.0469, 0.9063, 0.671], ["H", "2i", 0.0135, 0.3171, 0.0648], ["H", "2i", 0.0561, 0.2135, 0.4042], ["H", "2i", 0.0338, 0.1269, 0.7677], ["H", "2i", 0.0611, 0.4366, 0.6763], ["H", "2i", 0.1485, 0.7213, 0.6467], ["H", "2i", 0.1009, 0.4529, 0.1334], ["H", "2i", 0.1379, 0.3733, 0.5058], ["H", "2i", 0.2067, 0.7092, 0.3642], ["H", "2i", 0.2657, 0.1144, 0.6642], ["H", "2i", 0.2905, 0.7408, 0.1562], ["H", "2i", 0.2978, 0.43, 0.5832], ["H", "2i", 0.3472, 0.3395, 0.9696], ["H", "2i", 0.4116, 0.8957, 0.4318], ["H", "2i", 0.4429, 0.7104, 0.2747], ["O", "2i", 0.2116, 0.9136, 0.956], ["O", "2i", 0.2184, 0.1945, 0.8586], ["N", "2i", 0.381, 0.9868, 0.336], ["N", "2i", 0.3892, 0.272, 0.1912], ["N", "2i", 0.4517, 0.4151, 0.1915], ["N", "2i", 0.4744, 0.6267, 0.6934], ["N", "2i", 0.4874, 0.7945, 0.615]], "relaxed_in": "r²SCAN+rVV10", "starting_structure": "a measured one from the Crystallography Open Database"}, "values": {"mean_charges_e": {"C": 0.45, "H": 0.07, "O": -1.19, "N": -0.64}, "charges_of_unlike_sites_e": {"C1": -0.02, "C2": 0.02, "C3": -0.01, "C4": 0.45, "C5": 1.6, "C6": 0.01, "C7": 0.38, "C8": -0.03, "C9": 0.42, "C10": 1.65, "H1": 0.01, "H2": 0.05, "H3": -0.02, "H4": 0.05, "H5": 0.01, "H6": 0.03, "H7": 0.01, "H8": 0.01, "H9": 0.04, "H10": 0.04, "H11": 0.11, "H12": 0.05, "H13": 0.11, "H14": 0.53, "H15": 0.06, "O1": -1.24, "O2": -1.15, "N1": -1.37, "N2": -0.89, "N3": -0.08, "N4": -0.09, "N5": -0.76}, "mean_basin_volumes_Å3": {"C": 8.0, "H": 6.2, "O": 15.2, "N": 13.0}}, "ground_state": {"method": "r²SCAN+rVV10", "program": "our DFT code", "energy_above_hull_meV_per_atom": 224, "magnetic_order": "none"}, "notes_on_the_results": {"notes": ["The remaining notes are on the crystal's structure and ground state.", "Its volume ends 11% smaller than in the measured structure from which it began. The calculation leaves out thermal and zero-point expansion."]}, "run_times": {"this_property": ["Our DFT code, r²SCAN+rVV10 single point with Bader charges (64 atoms, 80 k-points): 60 s on 16 vCPUs (Intel Xeon)."]}}